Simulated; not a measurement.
{"formula": "WS2", "space_group": "R3m", "property": "point defect", "of": {"defect": "interstitial S"}, "method": {"name": "HSE06 supercell at one k-point, with the atoms held where r²SCAN+rVV10 left them after a search in PBEsol, and corrected for its size", "program": "VASP 6.6.1, with our DFT code for the band gap and the permittivities, and pydefect 0.10.1 for the correction", "known_error": "This sort of defect wasn't checked systematically, but donors' levels deeper than 0.1 eV were 0.3 eV from measured ones on average, and anion vacancies' 0.5 eV."}, "notes": ["Charges from +2 to −2 were calculated, in a supercell of 48 atoms whose images lie 9.6 Å apart. There, at one mean-value k-point, away from Γ, VASP relaxed 20 defect structures with PBEsol, and then, with r²SCAN+rVV10, the best at each charge that the defect held. A relaxation stops, often at its first step in the second functional, once it is predicted to gain under 4 meV more in the first or 8 meV in the second, and that gain is counted. One that runs out of steps may have up to 50 meV left. The size correction (after Kumagai and Oba) uses a static permittivity of 5.5 to 13.4 by axis.", "Only its likeliest places were calculated, so a lower one may have been missed. Only the nearest neighbours are listed, so longer bonds may be left out.", "The remaining notes are on the crystal's structure and ground state.", "The gap in r²SCAN+rVV10 is typically 20 to 30% too narrow, by our tests.", "With spin–orbit coupling a gap in r²SCAN+rVV10 is usually too narrow, so it needn't be nearer the real one than the gap without."], "structure": {"cell": {"a": 3.172, "c": 18.714}, "sites": [["W", "3a", 0, 0, 0], ["S", "3a", 0, 0, 0.2499], ["S", "3a", 0, 0, 0.4168]], "relaxed_in": "r²SCAN+rVV10", "starting_structure": "a measured one from the Crystallography Open Database"}, "values": {"host_band_gap_eV": 1.61, "stable_charges": [0], "transition_levels": []}, "ground_state": {"method": "r²SCAN+rVV10", "program": "our DFT code", "energy_above_hull_meV_per_atom": 0, "magnetic_order": "none"}, "notes_on_the_results": {"notes": ["VASP then ran HSE06 on two of the defect's structures and on the perfect cell, with the atoms held. Those are the states that were stable in r²SCAN or might become so, and the hybrid hasn't tested any other charge. The valence-band top is the perfect cell's highest level, moved by r²SCAN's step from its k-point to the true top, and the gap of 1.6 eV is HSE06's by our DFT code. These values leave out spin–orbit coupling, which narrows the ground state's gap by 0.13 eV.", "The defect is neutral at every Fermi level, with no level found in the gap. No positive state was found to be stable in the gap (though the crossing (+1/0) lies only 0.28 eV inside the valence band). No negative state was found to be stable in the gap.", "Counting from the valence-band top, the study from r²SCAN+rVV10's energies, in the same gap, has no level in the gap.", "At a charge of 0, it has 1 S at 1.86 Å."]}, "run_times": {"this_property": ["Our DFT code, r²SCAN single point, 2 runs (3 atoms): 2 s (196 k-points) and 3 s (722 k-points) on 4 vCPUs (AMD EPYC).", "Our DFT code, r²SCAN single point with band energies, 3 runs (3 atoms): from 3 s (196 k-points, bands at 37 k-points) to 4 s (196 k-points, bands at 151 k-points) on 4 vCPUs (AMD EPYC), summing to 10 s.", "Our DFT code, HSE06 single point with band energies (3 atoms, 432 k-points, bands at 2 k-points): 15 s on 16 vCPUs (AMD EPYC).", "Our DFT code, r²SCAN DFPT Γ-point phonons, permittivity and Born charges with their ground state (3 atoms, 338 k-points, further k-points of its own for the field's response): 11 s on 4 vCPUs (AMD EPYC).", "pydefect, finite-size charge corrections, 18 runs: 2 s each on 4 vCPUs (AMD EPYC), summing to 36 s.", "Its runs, timed or not, include those on the perfect crystal, and the semilocal search for the defect's structures."]}}